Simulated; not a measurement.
{"material": "amorphous SiO₂/largely crystalline HfO₂ with an oxide layer of 75% In and 25% Ti", "family": "dipole layers between amorphous silica and largely crystalline hafnia", "design": {"dopant": "In", "codopant": "Ti", "share": 25}, "added_cations_1e14_per_cm2": {"In": 5.44, "Ti": 1.81}, "method": "Learned potentials made this structure. NEP89 quenched the two films, and PET-MAD relaxed them, and then, with every mass set to 25 u, melted the middle of the stack at 5000 K, held it at 3200 K for 4.5 ps, cooled it to 1400 K in 9 ps and then to 100 K, and relaxed it. r²SCAN at 500 eV (PAW, Γ point, dipole correction) then relaxed it for up to 12 steps, towards 0.12 eV/Å. Atoms tagged 0 stayed where the potentials put them, and those tagged 2 moved as one body. The undoped stacks' and crystalline oxides' values were calculated beforehand in the DFT code, with the same PAW files. A threshold shift is the vacuum step of a blank, which is the same stack with a layer of HfO₂, less this stack's.", "check_against_measurements": "This method missed its check: for six elements, differences between mean shifts were 0.32 V off, where 0.25 was allowed and predicting no change gives 0.44. That supports a large change's direction, and not its size. The other quantities are unchecked. No measured shift was compared for In. Measured with Ti alone, in other stacks: about +0.25 V for 1 nm of its oxide (Maeng et al., Applied Physics Letters 96, 082905, 2010).", "limits": "There is no silicon channel, gate metal or fixed charge, and the layer was put at the interface by hand. The potentials have no explicit long-range electrostatics. PET-MAD's energies favour large dipoles more than r²SCAN's do, so it probably exaggerates differences between layers. The slab's free faces can set its gap. The melt's height is fixed by an assumed volume for each oxide, which the added thickness mostly repeats.", "note": "This is one small glass. Its step scatters from glass to glass by 0.6 to 1.2 V, depending on the layer, so only the mean of many is a prediction. A state's shares are as the DFT code divides it among the atoms, and another division would give other shares.", "zero_of_the_shifts": "The blank only adds HfO₂ to HfO₂, which should shift nothing, yet its vacuum step lies 0.26 ± 0.05 V from that of the stack with no layer, for an unknown cause. So the zero of these shifts is unsure by about that much, and those from the blank were mostly more negative than the measured ones. This layer's mean shift is negative from the blank and positive from the stack with no layer, so the calculation doesn't show which way it moves a threshold.", "threshold_shift_of_all_cells_V": {"mean": -0.043, "standard_error": 0.065, "cells": 127, "mean_from_the_stack_with_no_layer": 0.22}, "r2SCAN": {"vacuum_step_hafnia_less_silica_eV": -1.179, "slab_gap_eV": 2.776, "highest_filled_state_shares": {"O": 0.96, "Si": 0.0, "Hf": 0.03, "In": 0.01, "Ti": 0.0}, "lowest_empty_state_shares": {"O": 0.38, "Si": 0.02, "Hf": 0.03, "In": 0.26, "Ti": 0.31}, "threshold_shift_V": -0.405, "largest_force_left_eV_per_angstrom": 0.062, "dopants": {"In": {"effective_coordination_number": 4.6, "oxygen_bond_angstrom": 2.133, "share_of_its_oxygens_on_Si": 0.29, "share_of_its_oxygens_on_Hf": 0.71}, "Ti": {"effective_coordination_number": 4.16, "oxygen_bond_angstrom": 1.864, "share_of_its_oxygens_on_Si": 0.5, "share_of_its_oxygens_on_Hf": 0.5}}, "Si_O_Si_bridges": 42, "oxygens_on_one_Si": 13, "O_O_bonds": 0}, "structure_from_the_learned_potentials": {"cell_angstrom": [10.5, 10.5, 29.0], "elements": "O O Si O O O O Si O O O Si O O O Si O Si Si O O O O O O O Si O Si Si O O O Si O O Si O Si O Si O O O O Si O O Si O Si O O O O Si O O Si O O Si Si O O Si Si O Si Si O O O Hf O Hf O Hf Hf Hf Hf Hf O O O O O Hf O O O O O O O Hf O Hf O Hf O Hf O O Hf O Hf O Hf O O O Hf O O O O Hf O O O O O Hf O Hf Hf O O O Hf O Hf O O O O Hf O Hf O O O O In Ti O O O O O O In O O O Ti O O In In O In In O", "tags": "011101100111100111110100110110010101000001100110000011000111101100001101111222121222221211121211222122211122121111222122121211211211111122222121111111111111111111111", "positions_angstrom": [[8.967, 6.445, 8.302], [3.898, 6.047, 12.268], [1.926, 2.875, 11.92], [4.854, 6.844, 9.836], [9.405, 0.626, 8.189], [7.774, 7.604, 10.439], [9.057, 5.107, 10.407], [9.169, 3.607, 6.434], [5.308, 5.463, 5.475], [7.856, 4.243, 12.603], [5.933, 7.401, 12.159], [6.874, 8.517, 11.416], [2.73, 9.694, 9.92], [7.286, 8.563, 8.066], [1.901, 3.538, 7.716], [9.749, 2.147, 13.456], [8.857, 3.058, 14.532], [2.063, 4.365, 9.122], [9.572, 10.315, 9.527], [0.328, 0.259, 10.362], [4.008, 9.13, 7.555], [3.671, 4.66, 9.228], [6.119, 5.39, 7.907], [0.86, 5.498, 8.976], [2.273, 1.443, 11.276], [10.218, 0.99, 14.478], [3.455, 10.267, 8.551], [7.87, 2.943, 10.29], [1.768, 10.461, 11.006], [6.698, 5.622, 6.356], [3.082, 10.198, 5.393], [8.224, 0.222, 10.319], [2.336, 0.606, 7.727], [3.087, 0.731, 16.349], [7.866, 4.524, 6.008], [0.469, 2.867, 12.695], [9.377, 0.523, 6.562], [7.292, 7.122, 6.0], [1.704, 3.716, 6.113], [3.676, 7.601, 5.26], [1.979, 0.696, 6.132], [1.453, 9.69, 12.403], [7.953, 7.643, 15.737], [3.804, 6.419, 7.44], [4.608, 0.813, 9.073], [7.449, 3.852, 14.111], [6.157, 1.473, 11.315], [8.884, 2.026, 6.109], [8.414, 7.812, 8.977], [9.402, 3.874, 8.019], [4.685, 5.792, 8.631], [0.396, 0.261, 5.984], [1.715, 3.77, 10.581], [3.148, 3.184, 12.919], [2.661, 4.949, 5.55], [9.754, 5.168, 8.924], [0.123, 4.007, 5.751], [8.633, 1.579, 12.436], [7.766, 1.554, 11.087], [6.222, 5.019, 10.894], [5.919, 9.458, 10.513], [7.172, 8.71, 6.432], [7.733, 4.394, 11.008], [4.256, 0.163, 12.063], [8.358, 9.813, 6.063], [4.127, 9.036, 5.939], [3.829, 6.07, 5.857], [2.122, 2.226, 5.556], [5.174, 6.218, 11.303], [5.121, 0.352, 10.686], [5.762, 9.239, 5.766], [9.704, 8.752, 9.196], [2.164, 0.563, 14.996], [9.565, 1.723, 16.415], [5.882, 10.457, 18.122], [3.945, 9.375, 22.206], [0.443, 5.494, 23.686], [2.192, 1.538, 23.309], [5.751, 8.358, 19.329], [7.44, 4.131, 22.216], [5.63, 5.139, 19.454], [2.193, 6.791, 23.314], [9.183, 5.541, 21.734], [7.445, 7.939, 23.74], [9.18, 0.29, 21.722], [0.442, 7.937, 23.736], [3.588, 1.379, 19.661], [0.442, 4.128, 22.211], [5.774, 8.376, 14.676], [7.437, 10.413, 15.318], [7.44, 4.386, 20.18], [5.695, 8.261, 21.925], [5.799, 5.079, 17.38], [2.192, 5.54, 21.73], [9.488, 10.318, 17.285], [2.612, 7.512, 16.669], [7.44, 2.686, 23.738], [7.442, 9.377, 22.206], [9.189, 3.015, 21.922], [9.021, 6.447, 19.726], [9.192, 8.261, 21.922], [0.441, 9.376, 22.207], [7.437, 0.244, 23.68], [9.097, 5.028, 18.311], [9.085, 10.42, 19.349], [0.482, 6.644, 19.902], [9.188, 1.54, 23.308], [5.691, 3.014, 21.924], [2.328, 10.124, 19.35], [5.694, 5.543, 21.732], [9.679, 1.87, 18.579], [4.388, 6.813, 19.595], [5.668, 9.783, 16.211], [4.682, 0.905, 15.373], [3.944, 0.241, 23.679], [2.194, 3.011, 21.919], [0.443, 2.684, 23.731], [8.09, 3.072, 18.784], [5.69, 0.291, 21.72], [3.943, 7.936, 23.736], [6.952, 6.78, 19.613], [2.193, 8.261, 21.922], [1.249, 4.21, 19.36], [5.694, 6.79, 23.318], [4.13, 6.563, 15.559], [6.142, 6.549, 15.986], [5.69, 1.537, 23.309], [9.072, 8.236, 18.775], [3.837, 4.355, 20.052], [0.434, 0.243, 23.678], [5.608, 1.053, 19.737], [2.574, 5.684, 17.659], [2.379, 6.133, 19.641], [0.653, 6.914, 16.502], [7.291, 9.487, 20.132], [5.834, 2.901, 18.747], [7.439, 5.494, 23.696], [9.191, 6.791, 23.318], [3.939, 2.683, 23.738], [3.943, 4.128, 22.213], [2.19, 0.288, 21.726], [6.1, 2.926, 14.344], [3.942, 5.493, 23.688], [5.763, 8.014, 17.366], [9.664, 8.29, 16.798], [8.029, 9.005, 14.423], [1.987, 0.658, 17.665], [0.371, 3.149, 16.495], [7.136, 5.166, 14.946], [7.62, 1.46, 19.888], [9.951, 8.965, 14.644], [4.188, 9.499, 20.103], [4.518, 1.747, 13.403], [0.439, 9.903, 20.046], [7.718, 2.552, 16.86], [7.709, 9.18, 12.617], [1.112, 9.77, 14.176], [2.253, 8.322, 14.64], [3.628, 9.606, 16.626], [4.011, 7.535, 13.687], [2.69, 2.936, 18.706], [3.57, 2.362, 16.861], [0.505, 4.939, 17.412], [5.603, 2.996, 16.556], [2.32, 8.219, 18.55]]}, "structure_after_r2SCAN": {"cell_angstrom": [10.5, 10.5, 29.0], "elements": "O O Si O O O O Si O O O Si O O O Si O Si Si O O O O O O O Si O Si Si O O O Si O O Si O Si O Si O O O O Si O O Si O Si O O O O Si O O Si O O Si Si O O Si Si O Si Si O O O Hf O Hf O Hf Hf Hf Hf Hf O O O O O Hf O O O O O O O Hf O Hf O Hf O Hf O O Hf O Hf O Hf O O O Hf O O O O Hf O O O O O Hf O Hf Hf O O O Hf O Hf O O O O Hf O Hf O O O O In Ti O O O O O O In O O O Ti O O In In O In In O", "tags": "011101100111100111110100110110010101000001100110000011000111101100001101111222121222221211121211222122211122121111222122121211211211111122222121111111111111111111111", "positions_angstrom": [[8.967, 6.445, 8.302], [4.01, 5.929, 12.298], [2.017, 2.808, 11.847], [4.887, 6.809, 9.853], [9.405, 0.626, 8.189], [7.795, 7.587, 10.433], [9.1, 5.079, 10.413], [9.169, 3.607, 6.434], [5.308, 5.463, 5.475], [7.959, 4.154, 12.587], [5.971, 7.379, 12.139], [6.904, 8.508, 11.407], [2.736, 9.63, 9.879], [7.286, 8.563, 8.066], [1.901, 3.538, 7.716], [9.873, 2.006, 13.387], [9.027, 2.92, 14.479], [2.068, 4.37, 9.118], [9.595, 10.293, 9.516], [0.33, 0.186, 10.408], [4.008, 9.13, 7.555], [3.68, 4.653, 9.21], [6.119, 5.39, 7.907], [0.86, 5.498, 8.976], [2.344, 1.43, 11.075], [10.381, 0.837, 14.374], [3.455, 10.267, 8.551], [7.928, 2.888, 10.275], [1.818, 10.432, 10.969], [6.698, 5.622, 6.356], [3.082, 10.198, 5.393], [8.227, 0.167, 10.287], [2.336, 0.606, 7.727], [3.316, 0.608, 16.344], [7.866, 4.524, 6.008], [0.565, 2.737, 12.612], [9.377, 0.523, 6.562], [7.292, 7.122, 6.0], [1.704, 3.716, 6.113], [3.676, 7.601, 5.26], [1.979, 0.696, 6.132], [1.606, 9.677, 12.387], [8.143, 7.535, 15.669], [3.804, 6.419, 7.44], [4.608, 0.813, 9.073], [7.625, 3.733, 14.1], [6.201, 1.441, 11.319], [8.884, 2.026, 6.109], [8.414, 7.812, 8.977], [9.402, 3.874, 8.019], [4.685, 5.792, 8.631], [0.396, 0.261, 5.984], [1.751, 3.789, 10.584], [3.231, 3.063, 12.865], [2.661, 4.949, 5.55], [9.754, 5.168, 8.924], [0.123, 4.007, 5.751], [8.709, 1.488, 12.397], [7.81, 1.499, 11.072], [6.305, 4.981, 10.893], [5.939, 9.439, 10.505], [7.172, 8.71, 6.432], [7.798, 4.332, 11.006], [4.278, 0.135, 12.042], [8.358, 9.813, 6.063], [4.127, 9.036, 5.939], [3.829, 6.07, 5.857], [2.122, 2.226, 5.556], [5.242, 6.158, 11.301], [5.144, 0.339, 10.675], [5.762, 9.239, 5.766], [9.718, 8.738, 9.152], [2.323, 0.475, 15.036], [9.828, 1.555, 16.35], [6.201, 10.32, 18.052], [4.271, 9.18, 22.145], [0.77, 5.299, 23.625], [2.518, 1.344, 23.248], [6.059, 8.169, 19.287], [7.766, 3.936, 22.155], [5.939, 4.965, 19.42], [2.519, 6.596, 23.253], [9.509, 5.346, 21.673], [7.771, 7.744, 23.68], [9.507, 0.096, 21.662], [0.769, 7.742, 23.676], [3.93, 1.2, 19.636], [0.769, 3.933, 22.15], [5.959, 8.247, 14.657], [7.667, 10.285, 15.285], [7.76, 4.209, 20.126], [6.022, 8.066, 21.864], [6.038, 4.942, 17.342], [2.518, 5.345, 21.67], [9.803, 10.139, 17.206], [2.84, 7.368, 16.64], [7.766, 2.491, 23.678], [7.768, 9.182, 22.145], [9.515, 2.82, 21.861], [9.346, 6.273, 19.674], [9.518, 8.066, 21.861], [0.768, 9.181, 22.147], [7.763, 0.049, 23.619], [9.432, 4.851, 18.27], [9.409, 10.241, 19.285], [0.79, 6.516, 19.9], [9.514, 1.346, 23.247], [6.017, 2.82, 21.864], [2.65, 9.959, 19.326], [6.02, 5.348, 21.672], [9.99, 1.692, 18.501], [4.693, 6.635, 19.568], [5.894, 9.656, 16.17], [4.872, 0.74, 15.3], [4.27, 0.046, 23.618], [2.52, 2.817, 21.858], [0.769, 2.489, 23.671], [8.411, 2.895, 18.741], [6.016, 0.097, 21.66], [4.269, 7.741, 23.676], [7.271, 6.6, 19.546], [2.519, 8.066, 21.861], [1.537, 4.053, 19.332], [6.02, 6.595, 23.258], [4.334, 6.426, 15.512], [6.34, 6.421, 15.942], [6.017, 1.342, 23.248], [9.37, 8.067, 18.713], [4.15, 4.16, 20.001], [0.761, 0.049, 23.618], [5.951, 0.868, 19.694], [2.838, 5.532, 17.618], [2.669, 5.983, 19.604], [0.908, 6.752, 16.469], [7.592, 9.323, 20.068], [6.16, 2.738, 18.71], [7.766, 5.299, 23.635], [9.518, 6.597, 23.257], [4.266, 2.489, 23.678], [4.269, 3.933, 22.152], [2.516, 0.094, 21.665], [6.262, 2.832, 14.344], [4.269, 5.299, 23.627], [5.989, 7.869, 17.323], [9.888, 8.105, 16.711], [8.238, 8.896, 14.362], [2.25, 0.543, 17.69], [0.638, 2.97, 16.38], [7.393, 5.042, 14.96], [7.951, 1.291, 19.853], [10.149, 8.82, 14.568], [4.514, 9.322, 20.048], [4.622, 1.68, 13.416], [0.753, 9.725, 19.991], [8.002, 2.39, 16.824], [7.778, 9.15, 12.586], [1.293, 9.687, 14.162], [2.44, 8.261, 14.644], [3.86, 9.492, 16.637], [4.174, 7.462, 13.678], [2.985, 2.753, 18.729], [3.85, 2.21, 16.856], [0.818, 4.734, 17.34], [5.874, 2.857, 16.552], [2.624, 8.046, 18.532]]}, "run_times": ["melt and quench of 2 cells with the learned potential PET-MAD, 64 runs (165 atoms): 2,012 to 5,506 s each on 4 vCPUs (AMD EPYC, Intel Xeon).", "r²SCAN relaxation, 127 runs (165 atoms): 102 to 1,129 s each on 16 vCPUs (AMD EPYC, Intel Xeon).", "HSE06 single point, 4 runs (165 atoms): 474 to 1,427 s each on 16 vCPUs (AMD EPYC, Intel Xeon)."]}